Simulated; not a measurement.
{"formula": "V3Ni5", "space_group": "Cmmm", "property": "Bader charges", "method": {"name": "r²SCAN, with Bader's analysis of the density", "program": "our DFT code", "known_error": "In our tests on over 100 crystals, our DFT code's and VASP's mean charges of an element differed by 0.01 e in the median, and by about 0.3 e at most, in perchlorates, where our DFT code's match a calculation with all the electrons."}, "notes": ["Sites are numbered by element in the order of the structure's list, and are given only where an element's atoms differ by 0.05 e or more.", "A Bader charge is not an oxidation state: in a salt it's usually smaller, and in an alloy it also counts how the atoms share the space.", "Our own script averages the atoms' charges, and gives any maximum of the density on a bond between two like atoms of a non-metal or metalloid to those atoms.", "Electrons between the atoms, as in an electride, count as an atom's unless the density has a maximum there.", "The remaining notes are on the crystal's structure and ground state.", "r²SCAN can give a metal moments that are too large, or that the real one lacks, and can choose the wrong order."], "values": {"mean_charges_e": {"V": 0.91, "Ni": -0.54}, "charges_of_unlike_sites_e": {"V1": 0.76, "V2": 0.98, "Ni1": -0.37, "Ni2": -0.6, "Ni3": -0.57}, "mean_basin_volumes_Å3": {"V": 9.8, "Ni": 12.2}}, "structure": {"cell": {"a": 7.218, "b": 7.266, "c": 3.46}, "sites": [["V", "2a", 0, 0, 0], ["V", "4h", 0.2553, 0, 0.5], ["Ni", "2b", 0.5, 0, 0], ["Ni", "4e", 0.25, 0.25, 0], ["Ni", "4j", 0, 0.2525, 0.5]], "relaxed_in": "r²SCAN", "starting_structure": "a calculated one from the Alexandria database"}, "ground_state": {"method": "r²SCAN", "program": "our DFT code", "energy_above_hull_meV_per_atom": 67, "magnetic_order": "antiferromagnetic"}, "run_times": {"this_property": ["Our DFT code, r²SCAN single point with Bader charges (16 atoms, 500 k-points, spin-polarised): 1.7 min on 16 vCPUs (Intel Xeon)."]}}